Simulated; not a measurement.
{"formula": "Ta2CN", "space_group": "P4/mmm", "property": "electron–phonon coupling and superconductivity", "method": {"name": "An attempt at harmonic phonons and their coupling to the electrons by linear response in r²SCAN, without spin–orbit coupling", "program": "dft", "known_error": "In our tests, several metals that have been made had an imaginary phonon in PBEsol, and of the 48 that didn't, three had one in r²SCAN."}, "structure": {"cell": {"a": 3.129, "c": 4.434}, "sites": [["Ta", "1a", 0, 0, 0], ["Ta", "1d", 0.5, 0.5, 0.5], ["C", "1b", 0, 0, 0.5], ["N", "1c", 0.5, 0.5, 0]], "relaxed_in": "r²SCAN", "starting_structure": "an ordered model of a disordered alloy, made by putting other elements into a structure from the Materials Project or the Crystallography Open Database and relaxing it with the learned potential PET-OMat"}, "values": {"electron_phonon_coupling_lambda": null, "superconducting_temperature_K": null}, "ground_state": {"method": "r²SCAN", "program": "dft", "energy_above_hull_meV_per_atom": 178, "magnetic_order": "none"}, "notes_on_the_results": {"notes": ["No value is given. In r²SCAN it has an imaginary harmonic phonon, of 11.2i meV at q = (0.5, 0.25, 0.25) in the reciprocal axes of the cell that is given. The crystal may distort, or be held by its atoms' own motion, or the functional may be wrong. In that phonon, Ta has 59% of the atoms' mean square displacement and N 38%. That displacement is 100% in the plane of a and b. Of the mean square motion between Ta and its nearest neighbours (N and C), 9% is along the bonds and the rest across them. The run stops at the first phonon past about 2.5i meV, so any that it hadn't reached may be more strongly imaginary. Spin–orbit coupling is left out, which may matter with Ta.", "The remaining notes are on the crystal's structure and ground state.", "Another structure of this formula, one from the Materials Project in space group I4_1/amd, lies 20 meV per atom below the crystal."]}, "run_times": {"this_property": ["r²SCAN single point (4 atoms, 192 k-points): 4 s on 4 vCPUs (AMD EPYC).", "r²SCAN relaxation (4 atoms, 864 k-points, 4 steps): 4 s on 4 vCPUs (AMD EPYC).", "r²SCAN relaxation (4 atoms, 4,840 k-points, 4 steps): 9 s on 16 vCPUs (AMD EPYC).", "r²SCAN DFPT electron–phonon coupling with its ground state, Boltzmann resistivity and Eliashberg equations, stopped early after an imaginary phonon (4 atoms, 864 k-points, 32-point q-mesh): 9.2 min on 16 vCPUs (AMD EPYC).", "Together these used 2.5 vCPU-hours."]}}